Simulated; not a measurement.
{"material": "PdBi₂ on GaN(0001)", "family": "contacts to nitride semiconductors", "design": {"semiconductor": "GaN", "face": "(0001)", "contact": "PdBi2"}, "name": "PdBi₂ on GaN(0001)", "semiconductor": "GaN", "semiconductor_face": "(0001)", "contact": "PdBi2", "contact_structure": "relaxed from COD 9012855", "contact_space_group": "C2/m", "spin": "none, so any magnetic order is left out", "terminating_element": null, "segregated_element": null, "method": "Periodic cells of alternating semiconductor and contact, each with two interfaces and its own orientation of the contact, which takes the strain. The learned potential PET-MAD chose each cell's endings and arrangement. Our DFT code then relaxed all but the semiconductor's middle in r²SCAN (PAW, 480 eV). A barrier joins r²SCAN's Fermi level to the bulk's HSE06 band edges through the electrostatic potential in that middle, with spin–orbit coupling in the valence edge. It is the named face's, and the interface energy is the mean of that face's and the opposite one's. The interface energy is against the bulk semiconductor and the strained contact, whose strain energy is the learned potential's, at the chemical potentials given, which are in the middle of any range that is left free, and against the pure element for any added atoms. That with no reservoir has each cell at the potentials that favour it least, of those that the two crystals allow. A relaxation has settled once its forces are under 0.12 eV/Å and the next step promises under 0.03 eV, or once they are under 0.35 eV/Å and two steps have gained under 0.03 eV.", "check_against_measurements": {"summary": "This method failed its comparison with measurements on such contacts. Against published electron barriers of 13 contacts on GaN and AlN, it was 1.16 eV off (root mean square), though studies of n-type and p-type layers differ by more than that among themselves. Within one study, the difference between two contacts was 1.00 eV off, which is worse than the 0.42 eV of predicting none. AlGaN₂, BN, most compounds and interface energies are unchecked. That comparison came before the search was made to favour stoichiometric faces, and a rerun of most of its cases was still worse than predicting none. The calculated gaps of GaN and AlN are 3.15 and 5.61 eV, against a measured 3.43 (Liu et al., MRS Proceedings) and 6.02 (Physical Review B 82, 075208, 2010). So these values are this method's, and aren't known to be a real contact's.", "properties": {}}, "notes": ["with one cell, the barrier is that of the arrangement found, and another search could give a different one", "on this polar face the barrier is rough, as the potential's slope in the semiconductor's middle is followed in a straight line to the face", "every interface is clean and at 0 K; the search lets the outer 3 to 4 Å of each crystal mix, which for a reactive metal can take up most or all of the contact, as that may be only 11 Å thick", "the search is short and can miss the lowest arrangement, and the barriers have no image lowering or band bending", "the k-mesh is shifted to leave out the zone's centre, so states at a band's very edge aren't sampled; a negative barrier means that the Fermi level lies in the band, and its size is rough", "VASP supplied the band edges' small steps from the k-mesh to the true extrema, and the spin–orbit shift", "in choosing the cells, any more or less N than a stoichiometric face has was priced at whichever end of the semiconductor's range of chemical potentials favours it least", "the search could add or remove outer atoms, so the element that meets the contact needn't be the one that usually ends this face"], "electron_barrier_eV": 0.52, "hole_barrier_eV": 2.64, "hse06_band_gap_eV": 3.15, "interface_energy_J_per_m2": 1.71, "interface_energy_with_no_reservoir_J_per_m2": 1.81, "values_are": "means over the cells", "cells_without_a_result": 0, "barrier_standard_error_eV": 0.27, "barrier_standard_error_is": "from the 0.27 eV by which such a contact's cells usually scatter", "chemical_potentials_against_the_elements_eV": {"Ga": -0.65, "N": -0.65, "Pd": -0.3, "Bi": -0.15}, "cells": [{"contact_face": "(100)", "contact_strains_percent": [-1.2, -3.4], "area_angstrom2": 70.4, "formula": "Bi30Ga72N72Pd18", "electron_barrier_eV": 0.52, "hole_barrier_eV": 2.64, "interface_energy_J_per_m2": 1.71, "rough_electron_barrier_at_the_opposite_face_eV": 2.13, "k_mesh": [6, 2, 1], "largest_force_eV_per_angstrom": 0.077, "relaxation_settled": true, "thickest_mixed_layer_angstrom": 0.0, "contact_atoms": 48, "contact_atoms_over_3.6_angstrom_from_the_semiconductors": 34, "structure_from_the_learned_potential": {"lattice_angstrom": [[0.0, 5.523, 0.0], [-12.754, 0.0, 0.0], [2.656, -0.423, 40.664]], "species": ["Pd", "Bi", "Bi", "Bi", "Bi", "Bi", "Bi", "Pd", "Pd", "Pd", "Pd", "Pd", "N", "N", "N", "N", "N", "N", "N", "N", "Ga", "Ga", "Ga", "Ga", "Ga", "Ga", "Ga", "Ga", "N", "N", "N", "N", "N", "N", "N", "N", "Ga", "Ga", "Ga", "Ga", "Ga", "Ga", "Ga", "Ga", "N", "N", "N", "N", "N", "N", "N", "N", "Ga", "Ga", "Ga", "Ga", "Ga", "Ga", "Ga", "Ga", "N", "N", "N", "N", "N", "N", "N", "N", "Ga", "Ga", "Ga", "Ga", "Ga", "Ga", "Ga", "Ga", "N", "N", "N", "N", "N", "N", "N", "N", "Ga", "Ga", "Ga", "Ga", "Ga", "Ga", "Ga", "Ga", "N", "N", "N", "N", "N", "N", "N", "N", "Ga", "Ga", "Ga", "Ga", "Ga", "Ga", "Ga", "Ga", "N", "N", "N", "N", "N", "N", "N", "N", "Ga", "Ga", "Ga", "Ga", "Ga", "Ga", "Ga", "Ga", "N", "N", "N", "Ga", "N", "N", "N", "Ga", "Ga", "Ga", "N", "N", "Ga", "Ga", "Ga", "Ga", "N", "N", "Ga", "Ga", "Ga", "N", "N", "N", "N", "N", "Ga", "Ga", "N", "Ga", "Ga", "Ga", "Bi", "Bi", "Bi", "Bi", "Bi", "Bi", "Pd", "Pd", "Pd", "Pd", "Pd", "Pd", "Bi", "Bi", "Bi", "Bi", "Bi", "Bi", "Bi", "Bi", "Bi", "Bi", "Bi", "Bi", "Pd", "Pd", "Pd", "Pd", "Pd", "Pd", "Bi", "Bi", "Bi", "Bi", "Bi", "Bi"], "cartesian_positions_angstrom": [[-3.19, 1.962, -15.092], [-0.572, 3.123, -15.024], [-5.804, 3.134, -15.019], [-9.562, 2.864, -14.476], [-3.178, 5.398, -12.925], [-6.734, 0.232, -12.844], [-12.392, 0.225, -12.845], [-11.686, 2.921, -12.813], [-7.44, 2.925, -12.812], [-9.561, 5.125, -12.869], [-1.821, 2.56, -12.704], [-4.555, 2.551, -12.704], [-11.181, 2.773, -10.696], [-7.943, 2.773, -10.695], [-3.184, 5.508, -10.649], [-9.561, -0.006, -10.72], [-6.394, 0.017, -10.634], [-12.73, 0.018, -10.634], [-1.595, 2.743, -10.616], [-4.775, 2.742, -10.616], [-9.561, 1.847, -10.186], [-4.794, 4.582, -10.06], [-1.574, 4.582, -10.059], [-8.004, 4.59, -10.057], [-11.118, 4.59, -10.059], [-3.184, 1.837, -10.023], [-12.737, 1.869, -10.021], [-6.386, 1.868, -10.02], [-9.563, 1.844, -8.151], [-4.784, 4.603, -8.097], [-1.588, 4.603, -8.096], [-7.973, 4.604, -8.092], [-11.153, 4.604, -8.093], [-12.748, 1.842, -8.068], [-6.379, 1.841, -8.067], [-3.186, 1.834, -8.064], [-9.563, 0.02, -7.481], [-11.139, 2.76, -7.475], [-7.988, 2.76, -7.475], [-4.784, 2.761, -7.453], [-1.589, 2.761, -7.453], [-3.186, 5.516, -7.456], [-6.381, 5.52, -7.46], [-12.745, 5.52, -7.46], [-9.564, 0.005, -5.514], [-11.153, 2.762, -5.511], [-6.376, -0.002, -5.503], [-7.975, 2.762, -5.51], [-3.187, -0.004, -5.502], [-4.782, 2.762, -5.498], [0.002, -0.002, -5.503], [-1.592, 2.762, -5.498], [-11.154, 4.602, -4.876], [0.006, 1.842, -4.875], [-7.974, 4.602, -4.876], [-9.564, 1.841, -4.872], [-4.783, 4.602, -4.869], [-6.38, 1.842, -4.875], [-1.591, 4.602, -4.869], [-3.187, 1.84, -4.871], [-11.16, 4.602, -2.917], [0.0, 1.841, -2.917], [-7.971, 4.602, -2.917], [-9.565, 1.841, -2.917], [-4.783, 4.602, -2.917], [-6.377, 1.841, -2.917], [-1.594, 4.602, -2.917], [-3.188, 1.841, -2.917], [-9.565, 0.0, -2.277], [-11.16, 2.761, -2.277], [-6.377, 0.0, -2.277], [-7.971, 2.761, -2.277], [-3.188, 0.0, -2.277], [-4.783, 2.761, -2.277], [0.0, 0.0, -2.277], [-1.594, 2.761, -2.277], [-9.565, 0.0, -0.32], [-11.16, 2.761, -0.32], [-6.377, 0.0, -0.32], [-7.971, 2.761, -0.32], [-3.188, 0.0, -0.32], [-4.783, 2.761, -0.32], [0.0, 0.0, -0.32], [-1.594, 2.761, -0.32], [-11.16, 4.602, 0.32], [0.0, 1.841, 0.32], [-7.971, 4.602, 0.32], [-9.565, 1.841, 0.32], [-4.783, 4.602, 0.32], [-6.377, 1.841, 0.32], [-1.594, 4.602, 0.32], [-3.188, 1.841, 0.32], [-11.16, 4.602, 2.277], [0.0, 1.841, 2.277], [-7.971, 4.602, 2.277], [-9.565, 1.841, 2.277], [-4.783, 4.602, 2.277], [-6.377, 1.841, 2.277], [-1.594, 4.602, 2.277], [-3.188, 1.841, 2.277], [-9.565, 0.0, 2.917], [-11.16, 2.761, 2.917], [-6.377, 0.0, 2.917], [-7.971, 2.761, 2.917], [-3.188, 0.0, 2.917], [-4.783, 2.761, 2.917], [0.0, 0.0, 2.917], [-1.594, 2.761, 2.917], [-9.571, 0.004, 4.889], [-11.161, 2.767, 4.891], [-6.383, -0.002, 4.879], [-7.978, 2.761, 4.882], [-3.185, -0.002, 4.879], [-4.784, 2.753, 4.875], [0.003, 0.004, 4.889], [-1.59, 2.761, 4.882], [-11.16, 4.606, 5.518], [0.003, 1.845, 5.51], [-7.979, 4.602, 5.498], [-9.57, 1.844, 5.51], [-4.784, 4.597, 5.474], [-6.383, 1.841, 5.49], [-1.588, 4.602, 5.498], [-3.184, 1.841, 5.49], [-7.98, 4.602, 7.471], [-1.589, 4.602, 7.472], [-3.183, 1.838, 7.462], [-11.162, 2.77, 8.114], [-6.387, 1.838, 7.462], [-11.162, 4.613, 7.508], [-4.785, 4.584, 7.434], [-4.785, 2.751, 8.05], [-6.368, -0.012, 8.039], [-3.202, -0.012, 8.04], [-9.572, 1.852, 7.491], [-12.752, 1.852, 7.492], [-1.598, 2.767, 8.09], [-7.972, 2.767, 8.089], [-12.766, 5.538, 8.1], [-9.558, 5.538, 8.1], [-6.349, -0.027, 9.993], [-3.227, -0.026, 9.994], [-4.788, 4.555, 10.704], [-12.772, 1.885, 10.772], [-9.557, 1.884, 10.769], [-0.027, 5.558, 10.091], [-9.548, 5.557, 10.09], [-1.616, 2.771, 10.09], [-4.788, 2.725, 10.039], [-7.958, 2.771, 10.089], [-6.371, 1.802, 10.642], [-3.205, 1.802, 10.644], [-11.164, 2.785, 10.123], [-1.631, 4.618, 10.702], [-7.945, 4.617, 10.702], [-11.165, 4.641, 10.673], [-2.529, 0.337, 13.116], [-7.052, 0.341, 13.118], [-11.164, 0.242, 13.256], [-9.133, 2.907, 13.672], [-0.441, 2.905, 13.677], [-4.787, 3.376, 13.509], [-4.79, 0.417, 14.933], [-0.522, 0.452, 15.101], [-9.059, 0.457, 15.106], [-11.165, 3.928, 15.425], [-6.941, 4.011, 15.35], [-2.64, 4.012, 15.363], [-11.172, 1.434, 16.72], [-2.734, 1.458, 16.568], [-6.846, 1.462, 16.565], [-0.57, 4.194, 17.336], [-4.796, 4.201, 17.248], [-9.01, 4.179, 17.333], [-0.538, 1.209, 19.519], [-4.758, 1.222, 19.485], [-9.038, 1.203, 19.513], [-2.736, 4.08, 20.411], [-6.882, 4.063, 20.437], [-11.086, 4.08, 20.423], [-2.688, 1.427, 21.447], [-6.894, 1.341, 21.356], [-11.13, 1.424, 21.443], [-0.533, -0.388, 21.903], [-4.787, -0.394, 22.088], [-9.01, -0.397, 22.069], [-0.534, 2.523, 22.879], [-4.877, 2.472, 22.935], [-8.929, 2.472, 22.923], [-2.507, -0.061, 23.997], [-6.904, -0.278, 24.11], [-11.298, -0.061, 23.986]]}, "structure_relaxed_in_r2scan": {"lattice_angstrom": [[0.0, 5.523, 0.0], [-12.754, 0.0, 0.0], [2.686, -0.523, 40.602]], "species": ["Pd", "Bi", "Bi", "Bi", "Bi", "Bi", "Bi", "Pd", "Pd", "Pd", "Pd", "Pd", "N", "N", "N", "N", "N", "N", "N", "N", "Ga", "Ga", "Ga", "Ga", "Ga", "Ga", "Ga", "Ga", "N", "N", "N", "N", "N", "N", "N", "N", "Ga", "Ga", "Ga", "Ga", "Ga", "Ga", "Ga", "Ga", "N", "N", "N", "N", "N", "N", "N", "N", "Ga", "Ga", "Ga", "Ga", "Ga", "Ga", "Ga", "Ga", "N", "N", "N", "N", "N", "N", "N", "N", "Ga", "Ga", "Ga", "Ga", "Ga", "Ga", "Ga", "Ga", "N", "N", "N", "N", "N", "N", "N", "N", "Ga", "Ga", "Ga", "Ga", "Ga", "Ga", "Ga", "Ga", "N", "N", "N", "N", "N", "N", "N", "N", "Ga", "Ga", "Ga", "Ga", "Ga", "Ga", "Ga", "Ga", "N", "N", "N", "N", "N", "N", "N", "N", "Ga", "Ga", "Ga", "Ga", "Ga", "Ga", "Ga", "Ga", "N", "N", "N", "Ga", "N", "N", "N", "Ga", "Ga", "Ga", "N", "N", "Ga", "Ga", "Ga", "Ga", "N", "N", "Ga", "Ga", "Ga", "N", "N", "N", "N", "N", "Ga", "Ga", "N", "Ga", "Ga", "Ga", "Bi", "Bi", "Bi", "Bi", "Bi", "Bi", "Pd", "Pd", "Pd", "Pd", "Pd", "Pd", "Bi", "Bi", "Bi", "Bi", "Bi", "Bi", "Bi", "Bi", "Bi", "Bi", "Bi", "Bi", "Pd", "Pd", "Pd", "Pd", "Pd", "Pd", "Bi", "Bi", "Bi", "Bi", "Bi", "Bi"], "cartesian_positions_angstrom": [[-3.178, 1.896, -15.087], [-0.633, 3.162, -15.074], [-5.73, 3.13, -15.078], [-9.573, 3.019, -14.682], [-3.235, 5.432, -12.933], [-6.751, 0.181, -12.825], [-12.36, 0.194, -12.828], [-11.695, 2.918, -12.857], [-7.426, 2.913, -12.862], [-9.564, 4.967, -12.769], [-1.824, 2.616, -12.709], [-4.536, 2.654, -12.707], [-11.188, 2.775, -10.71], [-7.942, 2.775, -10.713], [-3.191, 5.523, -10.672], [-9.566, -0.008, -10.689], [-6.403, 0.021, -10.637], [-12.726, 0.021, -10.642], [-1.601, 2.75, -10.611], [-4.774, 2.753, -10.604], [-9.564, 1.857, -10.203], [-4.795, 4.588, -10.057], [-1.583, 4.589, -10.068], [-8.006, 4.581, -10.048], [-11.125, 4.581, -10.047], [-3.188, 1.849, -10.026], [-12.742, 1.876, -10.03], [-6.388, 1.878, -10.03], [-9.565, 1.843, -8.158], [-4.785, 4.606, -8.094], [-1.592, 4.606, -8.101], [-7.973, 4.6, -8.085], [-11.158, 4.601, -8.085], [-12.75, 1.842, -8.071], [-6.38, 1.842, -8.07], [-3.188, 1.834, -8.063], [-9.565, 0.018, -7.486], [-11.141, 2.755, -7.478], [-7.989, 2.755, -7.477], [-4.786, 2.76, -7.46], [-1.591, 2.761, -7.461], [-3.187, 5.518, -7.457], [-6.383, 5.522, -7.461], [-12.749, 5.521, -7.463], [-9.565, 0.005, -5.513], [-11.154, 2.76, -5.508], [-6.377, -0.002, -5.5], [-7.976, 2.76, -5.508], [-3.188, -0.004, -5.498], [-4.783, 2.762, -5.499], [-0.0, -0.002, -5.501], [-1.593, 2.763, -5.499], [-11.156, 4.602, -4.883], [0.004, 1.842, -4.881], [-7.975, 4.602, -4.883], [-9.565, 1.84, -4.877], [-4.784, 4.602, -4.874], [-6.381, 1.842, -4.88], [-1.592, 4.602, -4.874], [-3.188, 1.841, -4.878], [-11.16, 4.602, -2.917], [0.0, 1.841, -2.917], [-7.971, 4.602, -2.917], [-9.565, 1.841, -2.917], [-4.783, 4.602, -2.917], [-6.377, 1.841, -2.917], [-1.594, 4.602, -2.917], [-3.188, 1.841, -2.917], [-9.565, 0.0, -2.277], [-11.16, 2.761, -2.277], [-6.377, 0.0, -2.277], [-7.971, 2.761, -2.277], [-3.188, 0.0, -2.277], [-4.783, 2.761, -2.277], [0.0, 0.0, -2.277], [-1.594, 2.761, -2.277], [-9.565, 0.0, -0.32], [-11.16, 2.761, -0.32], [-6.377, 0.0, -0.32], [-7.971, 2.761, -0.32], [-3.188, 0.0, -0.32], [-4.783, 2.761, -0.32], [0.0, 0.0, -0.32], [-1.594, 2.761, -0.32], [-11.16, 4.602, 0.32], [0.0, 1.841, 0.32], [-7.971, 4.602, 0.32], [-9.565, 1.841, 0.32], [-4.783, 4.602, 0.32], [-6.377, 1.841, 0.32], [-1.594, 4.602, 0.32], [-3.188, 1.841, 0.32], [-11.16, 4.602, 2.277], [0.0, 1.841, 2.277], [-7.971, 4.602, 2.277], [-9.565, 1.841, 2.277], [-4.783, 4.602, 2.277], [-6.377, 1.841, 2.277], [-1.594, 4.602, 2.277], [-3.188, 1.841, 2.277], [-9.565, 0.0, 2.917], [-11.16, 2.761, 2.917], [-6.377, 0.0, 2.917], [-7.971, 2.761, 2.917], [-3.188, 0.0, 2.917], [-4.783, 2.761, 2.917], [0.0, 0.0, 2.917], [-1.594, 2.761, 2.917], [-9.568, 0.006, 4.883], [-11.16, 2.769, 4.885], [-6.38, -0.001, 4.876], [-7.975, 2.763, 4.878], [-3.185, -0.001, 4.876], [-4.783, 2.754, 4.87], [0.003, 0.006, 4.883], [-1.591, 2.762, 4.877], [-11.159, 4.609, 5.524], [0.002, 1.847, 5.516], [-7.977, 4.603, 5.507], [-9.568, 1.847, 5.516], [-4.783, 4.596, 5.487], [-6.381, 1.842, 5.5], [-1.588, 4.602, 5.506], [-3.185, 1.842, 5.5], [-7.978, 4.604, 7.468], [-1.587, 4.602, 7.467], [-3.182, 1.84, 7.461], [-11.16, 2.776, 8.124], [-6.385, 1.84, 7.461], [-11.159, 4.62, 7.495], [-4.783, 4.581, 7.436], [-4.784, 2.747, 8.082], [-6.365, -0.012, 8.064], [-3.199, -0.013, 8.062], [-9.569, 1.856, 7.483], [-12.751, 1.854, 7.484], [-1.594, 2.766, 8.11], [-7.973, 2.768, 8.11], [-12.762, 5.538, 8.122], [-9.556, 5.542, 8.124], [-6.342, -0.035, 10.001], [-3.218, -0.036, 9.996], [-4.779, 4.548, 10.739], [-12.75, 1.874, 10.783], [-9.571, 1.885, 10.801], [-0.022, 5.549, 10.092], [-9.541, 5.557, 10.094], [-1.604, 2.763, 10.095], [-4.785, 2.712, 10.058], [-7.964, 2.768, 10.09], [-6.385, 1.794, 10.675], [-3.189, 1.791, 10.673], [-11.163, 2.789, 10.099], [-1.619, 4.607, 10.738], [-7.945, 4.611, 10.733], [-11.155, 4.629, 10.728], [-2.547, 0.298, 13.117], [-7.041, 0.301, 13.123], [-11.185, 0.212, 13.238], [-9.101, 2.994, 13.768], [-0.5, 2.986, 13.798], [-4.809, 3.337, 13.608], [-4.794, 0.388, 14.882], [-0.533, 0.393, 15.076], [-9.078, 0.406, 15.04], [-11.172, 3.953, 15.507], [-6.898, 4.036, 15.503], [-2.709, 4.031, 15.459], [-11.19, 1.41, 16.621], [-2.727, 1.436, 16.47], [-6.87, 1.413, 16.468], [-0.628, 4.151, 17.413], [-4.789, 4.197, 17.503], [-8.98, 4.139, 17.447], [-0.559, 1.222, 19.281], [-4.729, 1.372, 19.205], [-9.024, 1.269, 19.223], [-2.74, 4.1, 20.438], [-6.895, 4.103, 20.352], [-11.093, 4.097, 20.428], [-2.699, 1.404, 21.242], [-6.884, 1.383, 21.092], [-11.11, 1.411, 21.219], [-0.522, -0.343, 21.902], [-4.813, -0.35, 22.106], [-9.003, -0.368, 22.03], [-0.522, 2.486, 22.773], [-4.884, 2.479, 22.808], [-8.907, 2.458, 22.806], [-2.556, -0.123, 23.909], [-6.942, -0.341, 23.95], [-11.223, -0.1, 23.906]]}}], "notes_on_the_results": {"notes": ["the search could add or remove atoms at the chemical potentials given, as if from a reservoir, and the interface energy includes what that gained; had the two crystals been their only source, with pure elements left over, the same cells would give 1.81 J/m², or less if those elements reacted in turn"]}, "run_times": ["structure search with the learned potential PET-MAD (192 atoms): 803 s on 16 vCPUs (AMD EPYC).", "r²SCAN relaxation in our DFT code (192 atoms): 354 s on 16 vCPUs (AMD EPYC).", "r²SCAN single point in our DFT code (192 atoms): 2,044 s on 16 vCPUs (Intel Xeon)."]}